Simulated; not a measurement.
{"formula": "Gd3Zn11", "space_group": "Immm", "property": "surface energy and work function", "of": {"face": "(0 0 1)", "termination": "Gd, with 2 Zn at 0.61 Å beneath it as cut"}, "method": {"name": "r²SCAN on a slab", "program": "dft", "known_error": "In our r²SCAN tests on four faces of Fe and Ni, work functions were 0.25 to 1.0 eV too low, and Fe's mean surface energy matched measurement; other magnets' are untested."}, "notes": ["The slab was started in the crystal's magnetic order, and no other was tried at the face.", "The surface stress is rough: in our test on one face of a metal, it went from 0.8 to 1.9 N/m with the mesh and the thickness.", "The moments are sizes, for each element's outermost atoms, however deep those lie. Each is within a sphere whose radius is about 0.4 of its atom's shortest bond, so a change in that bond at the face changes the value by that alone.", "The cut breaks 31.2 Gd–Zn (3.06 to 3.22 Å), 10.4 Zn–Zn (2.71 Å) and 5.2 Gd–Gd (3.79 Å) bonds per nm², for the two new faces together.", "The slab is bare and stoichiometric. A learned potential (PET-OMat, with Tb for Gd) chose its cut and starting positions, from which r²SCAN relaxed it. A reconstruction may have been missed, and no other thickness was tried.", "The remaining notes are on the crystal's structure and ground state.", "r²SCAN can choose the wrong magnetic order in a metal."], "structure": {"cell": {"a": 4.35, "b": 8.845, "c": 12.878}, "sites": [["Gd", "2a", 0, 0, 0], ["Gd", "4i", 0, 0, 0.2945], ["Zn", "2d", 0.5, 0, 0.5], ["Zn", "4h", 0, 0.1843, 0.5], ["Zn", "8l", 0, 0.2829, 0.1376], ["Zn", "8l", 0, 0.359, 0.3416]], "relaxed_in": "r²SCAN", "starting_structure": "a measured one from the Crystallography Open Database", "slab": {"atoms": 28, "thickness_A": 12.9, "surface_cell": {"a": 4.35, "b": 8.85, "gamma": 90.0}}}, "values": {"surface_energy_J_per_m2": 1.27, "work_function_eV": 3.31, "tensile_surface_stress_averaged_over_directions_N_per_m": 0.9, "outer_atoms_move_out_from_slab_middle_A": {"Gd": -0.11}, "moment_within_spheres_of_topmost_atoms_μB": {"Gd": 7.18}, "their_moment_within_spheres_in_the_crystal_μB": {"Gd": 7.15}}, "ground_state": {"method": "r²SCAN", "program": "dft", "energy_above_hull_meV_per_atom": 0, "magnetic_order": "ferromagnetic"}, "run_times": {"this_property": ["The learned potential PET-OMat, first guess at the structure, which DFT may not use (14 atoms): 8 s on 4 vCPUs (AMD EPYC).", "The learned potential PET-OMat, screening and relaxations of candidate slabs, 4 runs (at most 96 atoms): from 50 s (1 face) to 5.5 min (13 faces) on 16 vCPUs (AMD EPYC), summing to 9.2 min.", "r²SCAN relaxation in a fixed cell, 4 runs (spin-polarised, cell with vacuum): from 36 s (28 atoms, 45 k-points, 4 steps) to 7.2 min (56 atoms, 25 k-points, 6 steps) on 16 vCPUs, summing to 14 min.", "r²SCAN single point, 8 runs (spin-polarised): from 52 s (28 atoms, 91 k-points, cell with vacuum) to 4.4 min (56 atoms, 49 k-points, cell with vacuum) on 16 vCPUs, summing to 22 min.", "Together these used 12 vCPU-hours.", "These runs were for 4 cuts of its faces together."]}}